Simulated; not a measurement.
{"step": "CHCHCHCHC* → CCHCHCHC* + H*", "face": "θ-CuAl₂(001)", "about": "Part of a network of reactions for the thermal atomic layer deposition of CuAl2 on itself. The slab was cut from the crystal at rev-vdW-DF2's lattice (a = 6.044, c = 4.870 Å), and is 7.1 Å thick, with its lowest 55% of atoms held and Al outermost. In rev-vdW-DF2 it had the lowest surface energy of 29 endings of 9 low-index faces that aren't polar, each in its smallest cell, at chemical potentials midway between those of the film's equilibria with its two neighbouring solids. In rev-vdW-DF2's tests of this slab with Cl, CO and an adatom, a finer k-mesh than the energies' moved an energy of adsorption by up to 0.07 eV (5.8%), a wider cell (where the site was the same) by 0.02 eV (1.8%), and more held layers by 0.10 eV (8.0%), where the percentages are of those energies' mean size. The film is taken to be this form of the crystal, though it may grow in another, or be amorphous.", "method": "Plane-wave PAW DFT in our DFT code. rev-vdW-DF2 made the structures and vibrations, from starts that learned potentials proposed, and r²SCAN+rVV10, optB88-vdW and RPBE are single points on those structures. optB88-vdW is close kin to rev-vdW-DF2, so their agreement shows little, and RPBE has no dispersion, so it binds large fragments too weakly. A star marks what is adsorbed. Each fragment is alone in its cell on a clean face, where a film that grows is crowded and rough. Energies are electronic, with no zero-point energy unless they say so. The slab is Al64Cu24, with its lowest 48 atoms held, in a cell of 1.46 nm² by 25 Å, with a dipole correction. Its k-mesh is 3×3 for structures and 3×3 for energies, which are extrapolated from a Gaussian smearing of 0.2 eV. Each energy had a search for lower electronic states. rev-vdW-DF2's also tested for a magnet, and the other methods have spin only where it found one. Wavenumbers are with the slab held still, so by the reduced mass the stretch of a bond to one of its atoms is too low, by up to about half where that atom is much the lighter. Reactants and products are each at their lowest found, and apart, from runs that aren't among those timed here. Atoms count as bonded within 1.22 times the sum of their covalent radii plus 0.1 Å, and hollows of different stacking aren't told apart.", "search": "The learned potential PET-MAD began 18 scans and 40 guesses with the bonds half made, and refined the lowest, which it also tried at 24 other places. Another learned potential climbed from 32 copies of the lowest tops. DFT tried 4 of the lowest paths, and a lower one may exist. Moves between sites and conformers are taken to be faster than the step. One calculator jumped between all these structures, which is the likely cause of any warning on its trajectory's energy.", "known_errors": ["Against 15 barriers of small molecules on Ru, Rh, Ir and NiAl, derived from measurements (three are those of functionals that match molecular beams, one of them RPBE), the mean absolute error was 0.41 eV (46% of the mean size) in rev-vdW-DF2, 0.50 (55%) in r²SCAN+rVV10, 0.35 (39%) in optB88-vdW and 0.16 (18%) in RPBE. On average rev-vdW-DF2 put the 7 from the gas 0.56 eV (77%) too low, the 5 splittings on the surface 0.29 eV (31%) too low and the 3 recombinations 0.28 eV (22%) too high. In rev-vdW-DF2, 29 differences between them of over 0.2 eV (0.87 on average) were 58% off, and 86% had the right sign. So rev-vdW-DF2 missed our pass mark (0.2 eV and 25%, with differences under 50% off and 85% right in sign). RPBE met it. Trends between faces are barely tested. No measured case had a halogen, a precursor or a large ligand, or was on Mo or a silicide.", "A random 162 steps were searched again on PET-MAD alone, about three times as hard and from another seed. In rev-vdW-DF2 its top was over 0.1 eV lower (about 14% of a typical barrier) in 24, and that much higher in 11. Only 10 of the lower ones were converged saddles that lead to the products, and those were at most 0.5 eV lower.", "As a test of the program alone, VASP made r²SCAN+rVV10 single points on the same structures for 1099 steps of smaller fragments without spin. Its barriers differed from our DFT code's by a mean 0.004 eV (0.6% of their mean size), and by at most 0.03."], "outcome": "The top is a saddle that was converged on DFT's forces, with a negative curvature along its mode. DFT relaxations from its two sides gave the structures before and after it. Those could stop at 0.05 eV/Å, so either may be a shelf and no true minimum.", "top_above_the_reactants_eV": {"rev-vdW-DF2": 0.89, "r²SCAN+rVV10": 0.98, "optB88-vdW": 0.88, "RPBE": 0.88, "range": "0.10 eV, 11% of their mean size (0.10 eV without RPBE)"}, "reaction_energy_eV": {"rev-vdW-DF2": 0.18, "r²SCAN+rVV10": 0.23, "optB88-vdW": 0.1, "RPBE": 0.03, "range": "0.20 eV, 148% of their mean size (0.13 eV without RPBE)", "signs": "too near zero to tell"}, "rates": {"about": "By transition-state theory, at kT/h over the highest in free energy of the top and the two sides, with no tunnelling, diffusion or count of equivalent paths. Where two fragments meet, a constant is per site, and is to be multiplied by both coverages. The adsorbate's atoms vibrate harmonically on a rigid slab, with imaginary modes and those under 50 cm⁻¹ raised to that, which understates the entropy of what is loosely bound.", "°C": [200, 300, 400], "forward": {"rev-vdW-DF2_zero_point_change_to_the_top_eV": -0.16, "rev-vdW-DF2_prefactor_over_the_top_at_300_°C_per_s": "1.8e+13", "log10_rate_constant_per_s": {"rev-vdW-DF2": [5.4, 6.8, 7.8], "r²SCAN+rVV10": [4.3, 6.0, 7.1], "optB88-vdW": [5.5, 6.9, 7.9], "RPBE": [5.5, 6.9, 7.9], "range": [1.2, 0.9, 0.8], "range_without_RPBE": [1.2, 0.9, 0.8]}}, "backward": {"rev-vdW-DF2_zero_point_change_to_the_top_eV": -0.05, "rev-vdW-DF2_prefactor_over_the_top_at_300_°C_per_s": "3.4e+12", "log10_rate_constant_per_s": {"rev-vdW-DF2": [5.5, 6.7, 7.6], "r²SCAN+rVV10": [5.0, 6.4, 7.3], "optB88-vdW": [4.8, 6.1, 7.1], "RPBE": [4.0, 5.5, 6.5], "range": [1.5, 1.2, 1.1], "range_without_RPBE": [0.7, 0.6, 0.5]}}}, "in_rev-vdW-DF2": {"apart": {"CHCHCHCHC*": "C to 3 Al; C to 1 Al; C to 2 Al", "CCHCHCHC*": "C to 3 Al (×2)", "H*": "H to 1 Al"}, "along_the_path": {"before": {"eV_against_the_top_on_the_structures_mesh": -0.89, "parting_C8–H9_Å": 1.11, "bonded": "C to 3 Al; C to 1 Al; C to 2 Al"}, "top": {"eV_against_the_top_on_the_structures_mesh": 0.0, "parting_C8–H9_Å": 1.61, "bonded": "C to 3 Al (×2); C to 1 Al; H to 1 Al"}, "after": {"eV_against_the_top_on_the_structures_mesh": -0.68, "parting_C8–H9_Å": 3.0, "bonded": "C to 3 Al (×2); H to 1 Al"}}, "at_the_top": {"bonds_to_the_slab_Å": {"C1–Al(s)": [2.0, 2.01, 2.02], "C6–Al(s)": [2.41], "C8–Al(s)": [1.97, 1.99, 2.44], "H9–Al(s)": [1.81]}, "own_bonds_Å": {"C1–C2": 1.45, "C2–H3": 1.1, "C2–C4": 1.39, "C4–H5": 1.09, "C4–C6": 1.46, "C6–H7": 1.1, "C6–C8": 1.44}, "bader_charge_e": -4.06, "bader_charges_e": {"C1": -1.88, "C2": -0.03, "H3": 0.01, "C4": -0.06, "H5": 0.01, "C6": -0.27, "H7": 0.01, "C8": -1.43, "H9": -0.44}, "work_function_eV": {"clean": 4.06, "with_it": 4.09}, "largest_move_of_a_slab_atom_Å": 0.64, "wavenumbers_cm-1": "934i 101 203 220 281 370 398 441 502 527 560 623 709 809 846 901 920 1078 1080 1198 1237 1320 1379 1439 2939 2967 3048", "structure_Å": "C1 0.00 0.00 1.20; C2 -0.65 0.21 2.48; H3 -0.16 0.87 3.21; C4 -1.88 -0.29 2.90; H5 -2.23 0.10 3.86; C6 -2.76 -1.29 2.32; H7 -3.59 -1.57 2.99; C8 -2.43 -2.18 1.24; H9 -1.32 -3.30 1.50; Al(s) 1.70 -0.53 0.29; Al(s) -1.09 -1.28 0.08; Al(s) -0.34 1.56 -0.02; Al(s) -4.04 -0.53 0.41; Al(s) -3.43 -3.44 0.10; Al(s) -0.40 -4.32 0.31"}}, "run_times": ["a search for a fragment's poses with the learned potential PET-MAD (97 atoms): 552 s on 16 vCPUs (AMD EPYC).", "a search for a step's saddles with the learned potential PET-MAD (97 atoms): 650 s on 16 vCPUs (Intel Xeon).", "rev-vdW-DF2 search for a saddle and its ends in our DFT code, with the learned potential PET-MAD choosing the steps, 2 runs (97 atoms): 560 to 1,138 s each on 16 vCPUs (AMD EPYC).", "rev-vdW-DF2 relaxation of a slab in our DFT code (88 atoms): 45 s on 16 vCPUs (AMD EPYC).", "rev-vdW-DF2 single point on a slab in our DFT code, with a search for lower electronic states, 3 runs (88 to 97 atoms): 29 to 301 s each on 16 vCPUs (AMD EPYC).", "r²SCAN+rVV10 single point on a slab in our DFT code, with a search for lower electronic states, 2 runs (88 to 97 atoms): 112 to 127 s each on 16 vCPUs (AMD EPYC).", "optB88-vdW single point on a slab in our DFT code, with a search for lower electronic states, 2 runs (88 to 97 atoms): 32 to 134 s each on 16 vCPUs (AMD EPYC, Intel Xeon).", "RPBE single point on a slab in our DFT code, with a search for lower electronic states, 2 runs (88 to 97 atoms): 34 to 45 s each on 16 vCPUs (AMD EPYC).", "searches for saddles and their ends with a learned potential, and not DFT (97 atoms): 17 s on one shared H100.", "rev-vdW-DF2 force constants of an adsorbate by finite differences in our DFT code, 2 runs (97 atoms): 580 to 988 s each on 16 vCPUs (AMD EPYC)."]}